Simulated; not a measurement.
{"formula": "BaZrF6", "space_group": "Cmme", "property": "point defect", "of": {"defect": "interstitial H"}, "method": {"name": "HSE06 supercell at one k-point, with the atoms held where r²SCAN left them after a search in PBEsol, and corrected for its size", "program": "VASP 6.6.1, with our DFT code for the band gap and the permittivities, and pydefect 0.10.1 for the correction", "known_error": "Hydrogen's levels were 0.09 eV from measured ones on average in eight semiconductors, though in wide gaps it came out deep where a shallow state is also seen."}, "notes": ["Charges from +1 to −3 were calculated, in a supercell of 96 atoms whose images lie 10.9 Å apart. There, at one mean-value k-point, away from Γ, VASP relaxed 17 defect structures with PBEsol, and then, with r²SCAN, the best at each charge that the defect held. A relaxation stops, often at its first step in the second functional, once it is predicted to gain under 4 meV more in the first or 8 meV in the second, and that gain is counted. One that runs out of steps may have up to 50 meV left. The size correction (after Kumagai and Oba) uses a static permittivity of 8.8 to 13.8 by axis.", "Only its likeliest places were calculated, so a lower one may have been missed. Only the nearest neighbours are listed, so longer bonds may be left out.", "The remaining notes are on the crystal's structure and ground state.", "A real form can lie above another if it is made at high pressure or temperature. DFT can also misrank two forms, as r²SCAN puts rutile above anatase, and hcp Co above bcc.", "The gap of a halide in r²SCAN is typically 25 to 35% too narrow, by our tests."], "caution": "Some of these results are doubtful; see the notes after them.", "structure": {"cell": {"a": 7.626, "b": 11.514, "c": 5.464}, "sites": [["Ba", "4g", 0, 0.25, 0.4377], ["Zr", "4a", 0.25, 0, 0], ["F", "8m", 0, 0.0658, 0.1586], ["F", "16o", 0.1924, 0.1265, 0.7518]], "relaxed_in": "r²SCAN", "starting_structure": "a measured one from the Crystallography Open Database"}, "values": {"host_band_gap_eV": 8.72, "stable_charges": [1, -1], "transition_levels": [{"charges": "+1/-1", "above_valence_band_eV": 6.28, "below_conduction_band_eV": 2.44}]}, "ground_state": {"method": "r²SCAN", "program": "our DFT code", "energy_above_hull_meV_per_atom": 9, "magnetic_order": "none"}, "notes_on_the_results": {"notes": ["VASP then ran HSE06 on three of the defect's structures and on the perfect cell, with the atoms held. Those are the states that were stable in r²SCAN or might become so, and the hybrid hasn't tested any other charge. The valence-band top is the perfect cell's highest level, moved by r²SCAN's step from its k-point to the true top, and the gap of 8.7 eV is HSE06's by our DFT code.", "As the Fermi level rises through the gap, the defect's charge goes from +1 to −1. (+1/−1) lies 6.28 eV above the valence-band top and 2.44 eV below the conduction-band bottom. It takes more than one electron at once (negative U), and there the charge 0 lies 0.68 eV higher.", "Counting from the valence-band top, the study from r²SCAN's energies, in the same gap, has (+1/−1) at 6.16 eV.", "At a charge of +1, it has 2 F at 1.11 to 1.17 Å, and 2 F atoms have moved 0.8 to 0.9 Å towards it. At a charge of −1, it has 1 Zr at 1.91 Å, 1 F at 2.27 Å and 1 Ba at 2.72 Å, and one F atom has moved 0.9 Å away from it.", "HSE06 often makes so wide a gap too narrow, by a few tenths of an eV or, in the widest, by over 2 eV, so levels may lie further from one edge or both than is given, and one just inside the true gap may be missed.", "The remaining notes are on the crystal's structure and ground state.", "The crystal lies 9 meV per atom above another structure of this formula, a measured one (COD 2106543) in space group P2_1/c."]}, "run_times": {"this_property": ["Our DFT code, r²SCAN single point (16 atoms, 48 k-points): 11 s on 4 vCPUs (AMD EPYC).", "Our DFT code, HSE06 single point with band energies (16 atoms, 36 k-points, bands at 3 k-points): 67 s on 16 vCPUs (AMD EPYC).", "Our DFT code, r²SCAN single point with band energies (16 atoms, 90 k-points, bands at 4 k-points): 16 s on 4 vCPUs (AMD EPYC).", "Our DFT code, r²SCAN DFPT Γ-point phonons, permittivity and Born charges with their ground state (16 atoms, 48 k-points, further k-points of its own for the field's response): 29 s on 16 vCPUs (AMD EPYC).", "pydefect, finite-size charge corrections, 19 runs: 2 to 4 s each on 4 vCPUs, summing to 52 s.", "Its runs, timed or not, include those on the perfect crystal, and the semilocal search for the defect's structures."]}}